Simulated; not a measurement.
{"formula": "YSF", "space_group": "P4/nmm", "property": "point defect", "of": {"defect": "Y vacancy"}, "method": {"name": "HSE06 supercell at one k-point, with the atoms held where r²SCAN left them after a search in PBEsol, and corrected for its size", "program": "VASP 6.6.1, with our DFT code for the band gap and the permittivities, our DFT code for the step to the valence-band top, and pydefect 0.10.1 for the correction", "known_error": "This sort of defect wasn't checked systematically, but donors' levels deeper than 0.1 eV were 0.3 eV from measured ones on average, and anion vacancies' 0.5 eV; it binds localised holes less deeply than our study in r²SCAN, by up to 2 eV in the widest gaps. Any check of this hybrid's levels against measurement, here or in the notes, used r²SCAN's step from the supercell's highest filled level to the valence-band top. None was repeated with the hybrid's own step, which is used here. That step is calculated in our DFT code, and is taken to be the same in VASP."}, "notes": ["Charges from +1 to −3 were calculated, in a supercell of 48 atoms whose images lie 10.2 Å apart. There, at one mean-value k-point, away from Γ, VASP relaxed 27 defect structures with PBEsol, and then, with r²SCAN, the best at each charge that the defect held. A relaxation stops, often at its first step in the second functional, once it is predicted to gain under 4 meV more in the first or 8 meV in the second, and that gain is counted. One that runs out of steps may have up to 50 meV left. The size correction (after Kumagai and Oba) uses a static permittivity of 14.4 to 16.1 by axis.", "At a charge of −1 or above, the vacancy's holes can bond the anions around it in many ways. So further starting structures brought those anions together, or moved one towards the empty site. The most promising new structures, if any, were also relaxed in r²SCAN, and count where it finds them clearly lower. A still lower one isn't ruled out.", "Only the nearest neighbours are listed, so longer bonds may be left out.", "The remaining notes are on the crystal's structure and ground state.", "The gap in r²SCAN is typically 20 to 30% too narrow, by our tests."], "caution": "Some of these results are doubtful; see the notes after them.", "values": {"host_band_gap_eV": 2.28, "stable_charges": null, "transition_levels": [{"charges": "+1/-1", "above_valence_band_eV": null, "below_conduction_band_eV": null}, {"charges": "-1/-3", "above_valence_band_eV": 1.22, "below_conduction_band_eV": 1.06}]}, "structure": {"origin_choice": 2, "cell": {"a": 3.777, "c": 6.822}, "sites": [["Y", "2c", 0.25, 0.25, 0.227], ["S", "2c", 0.25, 0.25, 0.6457], ["F", "2a", 0.75, 0.25, 0]], "relaxed_in": "r²SCAN", "starting_structure": "a calculated one from the Materials Project"}, "ground_state": {"method": "r²SCAN", "program": "our DFT code", "energy_above_hull_meV_per_atom": 0, "magnetic_order": "none"}, "notes_on_the_results": {"notes": ["VASP then ran HSE06 on four of the defect's structures and on the perfect cell, with the atoms held. Those are the states that were stable in r²SCAN or might become so, and the hybrid hasn't tested any other charge. The valence-band top is the perfect cell's highest level, moved by HSE06's own step from its k-point to the true top, and the gap of 2.3 eV is HSE06's by our DFT code. The step from the perfect cell's highest filled level to the valence-band top is 0.21 eV, by two HSE06 runs in our DFT code on r²SCAN's structures: the perfect supercell at its one k-point, and the crystal's own cell on a k-mesh. Having only one k-point shifts that level, usually downwards through the exact exchange, and counting the step from it cancels that error.", "A hybrid can put a charge's structures and spins in another order than r²SCAN does, and tends to favour bonds between anions. So any other one that r²SCAN had relaxed was to be repeated too, if by r²SCAN's differences of energy it would come within 0.2 eV of being stable in HSE06, within 0.5 eV at a charge that HSE06 hadn't yet run, or within 0.8 eV where it has more such bonds than r²SCAN's choice. One such state at a charge of 0 was left out, since r²SCAN holds its carriers only loosely. It may be stable all the same. No other came so near.", "As the Fermi level rises through the gap, the defect's charge seems to go from +1 to −1, then −3. (+1/−1) isn't settled: at a charge of 0, its hole might trap itself in so polar a crystal, and no distortion that would trap it was calculated. Whatever that state's energy, the charges +1 and −1 cross 1.02 eV above the valence-band top and 1.26 eV below the conduction-band bottom, so the acceptor level is at least that deep. The charge of +1 may not be stable at all, since the state at a charge of 0 may lie lower. (−1/−3) lies 1.22 eV above the valence-band top and 1.06 eV below the conduction-band bottom. It takes more than one electron at once (negative U), and there the charge −2 lies 0.40 eV higher.", "Counting from the valence-band top, the study from r²SCAN's energies, in the same gap, has (+1/−1) unsettled at 1.01 eV; (−1/−2) at 1.10 eV; (−2/−3) at 1.18 eV. That study's energy at a charge of −2 isn't plain r²SCAN's, whose self-interaction tends to spread a carrier. The trapped hole's energy is taken from its orbital, as calculated in the same structure without that carrier.", "At a charge of −3, its 4 nearest F (at first 2.44 Å away) move about 0.2 Å outwards, and its 5 nearest S (at first 2.81 to 2.86 Å away) move about 0.05 Å outwards. At a charge of −1, its 4 nearest F (at first 2.44 Å away) move about 0.15 Å outwards, and its 5 nearest S (at first 2.81 to 2.86 Å away) move by up to 0.1 Å outwards and 0.6 Å inwards, and two S have formed a bond of 2.07 Å. At a charge of +1, one S atom nearby moves 2.2 Å towards the site, and then has 2 S at 2.05 to 2.09 Å.", "With self-interaction taken out, the study in r²SCAN traps a hole 1.18 eV from the valence-band top, at a charge of −2. Methods can differ by half an eV or more on such a carrier, even on one structure.", "The remaining notes are on the crystal's structure and ground state.", "Only estimates put some other structures of this formula higher, so one may still be lower. They rest partly on a stored DFT result in our DFT code's r²SCAN, and partly on a structure that a learned potential relaxed, and DFT didn't."]}, "run_times": {"this_property": ["Our DFT code, r²SCAN single point (6 atoms, 100 k-points): 4 s on 4 vCPUs (AMD EPYC).", "Our DFT code, HSE06 single point (6 atoms, 108 k-points): 10 s on 16 vCPUs (AMD EPYC).", "Our DFT code, r²SCAN single point with band energies (6 atoms, 216 k-points, bands at 4 k-points): 6 s on 4 vCPUs (AMD EPYC).", "Our DFT code, r²SCAN DFPT Γ-point phonons, permittivity and Born charges with their ground state (6 atoms, 150 k-points, further k-points of its own for the field's response): 30 s on 4 vCPUs (AMD EPYC).", "pydefect, finite-size charge corrections, 41 runs: 2 to 4 s each on 4 vCPUs, summing to 93 s.", "Our DFT code, HSE06 single point of the perfect supercell for the step to the valence-band top (48 atoms, 1 k-point): 30 s on 16 vCPUs (Intel Xeon).", "Our DFT code, HSE06 single point with band edges for the step to the valence-band top (6 atoms, 196 k-points): 25 s on 16 vCPUs (Intel Xeon).", "Its runs, timed or not, include those on the perfect crystal, and the semilocal search for the defect's structures."]}}